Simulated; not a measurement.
{"formula": "S4N2", "space_group": "P4_2nm", "property": "refractive index and optical absorption", "method": {"name": "r²SCAN+rVV10 by independent particles, moved to HSE06's gap, without excitons, local fields, phonons or spin–orbit coupling", "program": "dft", "known_error": "In our tests on three crystals of molecules or rare-gas atoms the refractive index was 6 to 9% too high, partly because their relaxed cells are denser than the measured ones."}, "notes": ["Local fields, which are strong in a molecule or a molecular ion, would lower the index most along its bonds, and can halve the birefringence.", "The onsets rest on HSE06's gap, which is too narrow in such crystals, and leave out excitons, which lower a real edge and so take back much of that error, or reverse it. In our two tests, that gap lay 0.3 and 0.4 eV above the measured edge of absorption."], "caution": "The crystal's structure or ground state is in some doubt; see the notes after the results.", "structure": {"cell": {"a": 11.151, "c": 3.744}, "sites": [["N", "8d", 0.0713, 0.2449, 0], ["S", "4c", 0.1118, 0.1118, 0.0624], ["S", "4c", 0.3241, 0.3241, -0.0018], ["S", "8d", 0.1434, 0.6503, 0.3278]], "relaxed_in": "r²SCAN+rVV10", "starting_structure": "a measured one from the Crystallography Open Database"}, "values": {"refractive_index_at_long_wavelengths": 2.34, "electronic_permittivity": 5.47, "refractive_index_at_589_nm": 2.72, "refractive_index_at_589_nm_by_polarisation": {"across c": 3.02, "along c": 1.98}, "birefringence_at_long_wavelengths": 0.648, "birefringence_at_589_nm": 1.046, "abbe_number": null, "onset_of_direct_absorption_at_1_per_μm_eV": 2.32, "onset_above_band_gap_eV": 0.2, "onset_of_direct_absorption_at_10_per_μm_eV": 2.42, "direct_absorption_at_589_nm_per_μm": 0, "efficiency_of_an_ideal_solar_cell_0.5_μm_thick_by_direct_absorption_percent": 14.6}, "ground_state": {"method": "r²SCAN+rVV10", "program": "dft", "energy_above_hull_meV_per_atom": 439, "magnetic_order": "none"}, "notes_on_the_results": {"notes": ["Every transition is moved up by 0.62 eV, which makes the least direct gap 2.28 eV, as in HSE06. The band gap in HSE06 is 2.12 eV, and without phonons nothing is absorbed between the two.", "The transition across r²SCAN+rVV10's least direct gap, at A, is forbidden or nearly so: its Kane energy 2|p|²/m is under 0.01 eV. The first transition at that point whose mean Kane energy is 1 eV or more lies 1.60 eV higher.", "Some polarisation reaches 1 per μm at 2.31 eV, and at 2.49 eV all of them do, a spread of 0.18 eV. By axis, it is first reached at 2.31 eV across c and 2.49 eV along c.", "Up to 9 eV, the mean ε₂, smoothed by 0.1 eV, has 5 peaks, of which the lowest in energy and the most prominent are 5.4 at 2.6 eV, 3.9 at 3.5 eV, 4.2 at 5.0 eV and 6.2 at 7.1 eV.", "The mean index rises by 0.4426 from 656 to 486 nm, for an Abbe number of 3.9, which doesn't count, since the crystal absorbs at or near those wavelengths.", "Sunlight (AM1.5G) offers 12.2 mA/cm² above the band gap of 2.12 eV, of which a film 500 nm thick on a mirror, with no reflection at its front, absorbs 8.8 by direct transitions. With only the radiative loss of a perfect absorber with that gap, a film's efficiency would be 14.6%.", "The remaining notes are on the crystal's structure and ground state.", "In our tests on crystals of molecules, so narrow a gap in r²SCAN+rVV10 was typically 25 to 40% narrower than HSE06's, which may itself be too narrow."]}, "run_times": {"this_property": ["HSE06 single point with band energies (24 atoms, 32 k-points, bands at 1 k-point): 39 s on 16 vCPUs (AMD EPYC).", "r²SCAN+rVV10 single point with independent-particle optics (24 atoms, 40 k-points, 20-point k-mesh for the optics, 159 bands, k·p interpolation between the k-points): 89 s on 4 vCPUs (Intel Xeon).", "r²SCAN+rVV10 single point with independent-particle optics (24 atoms, 40 k-points, 1 k-point for the optics, 38 empty bands): 93 s on 4 vCPUs (Intel Xeon).", "Together these used 23 vCPU-minutes."]}}